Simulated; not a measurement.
{"formula": "SrV2O6", "space_group": "P-31m", "property": "Seebeck coefficient against doping and temperature", "of": {"carriers": "holes"}, "method": {"name": "Boltzmann equation at a constant relaxation time, on r²SCAN's bands with spin–orbit coupling", "program": "The DFT code and BoltzTraP2 26.3.1", "known_error": "In our only tests with gaps over 1 eV in r²SCAN, on three oxides and TiCoSb, whose gaps reach 2.2 eV, it fell short of all 14 measured coefficients, typically by a third."}, "notes": ["BoltzTraP2 interpolated the bands from 145 k-points that symmetry leaves distinct, and misses further points near the edges by about 3 meV.", "Each mass is that of one parabolic band with as many holes and the same conductivity or Seebeck coefficient.", "The values without an axis are for grains of all orientations side by side.", "While one sign of carrier conducts, the coefficient depends on how the relaxation time changes with energy, and not on its length. The second set of values has scattering in proportion to the density of states, which in doped crystals missed measurements by more, nearly always falling short, and sometimes had the wrong sign.", "Doping only moves the Fermi level in the static crystal's bands, which is crude at 10²¹ per cm³. Phonon drag and polarons are left out, and whether the crystal can be so doped or so heated isn't calculated.", "The remaining notes are on the crystal's structure and ground state.", "The gap in r²SCAN is typically 20 to 30% too narrow, by our tests."], "caution": "Some of these results are doubtful; see the notes after them.", "structure": {"cell": {"a": 4.973, "c": 5.33}, "sites": [["Sr", "1a", 0, 0, 0], ["V", "2d", "1/3", "2/3", 0.5], ["O", "6k", 0.3969, 0, 0.2993]], "relaxed_in": "r²SCAN", "starting_structure": "a calculated one from the Open Quantum Materials Database"}, "values": {"net_doping_per_cm3": [1e+18, 1e+19, 1e+20, 1e+21], "seebeck_coefficient_microvolt_per_K": {"300 K": [646, 451, 278, 147], "600 K": [803, 605, 409, 225], "900 K": [860, 662, 464, 270]}, "seebeck_coefficient_with_scattering_by_density_of_states_microvolt_per_K": {"300 K": [485, 290, 111, 21], "600 K": [649, 451, 257, 96], "900 K": [739, 541, 344, 162]}, "seebeck_coefficient_by_axis_microvolt_per_K": {"a": {"300 K": [639, 444, 270, 137], "600 K": [798, 600, 404, 222], "900 K": [865, 667, 469, 277]}, "c": {"300 K": [656, 462, 291, 161], "600 K": [810, 612, 416, 229], "900 K": [855, 656, 458, 262]}}, "conductivity_over_relaxation_time_1e18_per_ohm_m_s": {"300 K": [0.017, 0.17, 1.6, 13], "600 K": [0.011, 0.11, 1.1, 9.6], "900 K": [0.0079, 0.079, 0.79, 7.4]}, "conductivity_over_relaxation_time_by_axis_1e18_per_ohm_m_s": {"a": {"300 K": [0.016, 0.16, 1.5, 11], "600 K": [0.0092, 0.092, 0.9, 8.0], "900 K": [0.0068, 0.068, 0.67, 6.3]}, "c": {"300 K": [0.02, 0.2, 1.9, 16], "600 K": [0.014, 0.14, 1.4, 13], "900 K": [0.01, 0.1, 1.0, 9.7]}}, "undoped_seebeck_coefficient_microvolt_per_K": {"900 K": -320}, "undoped_seebeck_coefficient_with_scattering_by_density_of_states_microvolt_per_K": {"900 K": -467}, "undoped_seebeck_coefficient_by_axis_microvolt_per_K": {"a": {"900 K": -621}, "c": {"900 K": 1277}}, "undoped_conductivity_over_relaxation_time_1e18_per_ohm_m_s": {"900 K": 0.00013}, "undoped_conductivity_over_relaxation_time_by_axis_1e18_per_ohm_m_s": {"a": {"900 K": 0.00017}, "c": {"900 K": 6.3e-05}}, "undoped_carriers_of_each_sign_per_cm3": {"900 K": 6100000000000000.0}, "fermi_level_below_the_valence_band_top_eV": {"300 K": [-0.11, -0.05, 0.02, 0.1], "600 K": [-0.32, -0.2, -0.08, 0.05], "900 K": [-0.57, -0.39, -0.21, -0.02]}, "conductivity_mass_in_electron_masses": {"300 K": [1.6, 1.7, 1.8, 2.2], "600 K": [2.6, 2.6, 2.7, 2.9], "900 K": [3.6, 3.6, 3.6, 3.8]}, "seebeck_mass_in_electron_masses": {"300 K": [3.3, 3.3, 4.0, 5.9], "600 K": [5.5, 5.5, 5.6, 5.9], "900 K": [5.7, 5.7, 5.7, 5.8]}, "highest_power_factor_over_relaxation_time_1e10_W_per_m_K2_s": {"300 K": 28, "600 K": 48, "900 K": 55}, "doping_at_that_power_factor_per_cm3": {"300 K": 1e+21, "600 K": 1e+21, "900 K": 1e+21}, "seebeck_coefficient_at_that_power_factor_microvolt_per_K": {"300 K": 147, "600 K": 225, "900 K": 270}, "gap_of_these_bands_eV": 1.93}, "ground_state": {"method": "r²SCAN", "program": "dft", "energy_above_hull_meV_per_atom": 80, "magnetic_order": "none"}, "notes_on_the_results": {"notes": ["The bands have a gap of 1.93 eV, against a gap of 1.93 eV without spin–orbit coupling.", "Within 0.3 eV of their top, the valence bands have maxima at Γ (one valley), at a point near k = (0.67, −0.33, 0.08) (2 valleys, shared by 2 bands, 0.07 eV lower), at a point near k = (0.33, 0, 0) (6 valleys, 0.11 eV lower), at Γ (one valley, 0.17 eV lower) and further off at other points. Here k is in the reciprocal axes of the conventional cell. Valleys with a barrier of under 15 meV between them count as one.", "The undoped values hang on the gap, and the coefficient above all on the assumption that electrons and holes have the same relaxation time. At 900 K they hold only for a perfect crystal, since a real one's defects can outnumber so few carriers. At 900 K the coefficient can be tens of μV/K off, since the sums count no state over 18 kT from the Fermi level. At 300 and 600 K the gap is too wide for the sums to give them.", "The highest power factor is sought among the dopings of 10¹⁷ to 10²¹ per cm³ that give the coefficient the carriers' own sign, and leave the Fermi level within 0.5 eV of the gap. At 300, 600 and 900 K it is still rising at one of those limits.", "The remaining notes are on the crystal's structure and ground state.", "The crystal lies 80 meV per atom above another structure of this formula, a measured one (COD 1540209) in space group Pnma."]}, "run_times": {"this_property": ["r²SCAN+SOC single point with band energies, 2 runs (9 atoms, 96 k-points): 9 s (bands at 55 k-points) and 27 s (bands at 126 k-points) on 16 vCPUs (Intel Xeon).", "BoltzTraP2, band interpolation and Boltzmann transport (9 atoms, 13 bands, 145 irreducible k-points): 9 s on 4 vCPUs (Intel Xeon).", "BoltzTraP2, band interpolation and search for valleys (9 atoms, 13 bands, 145 irreducible k-points): 3 s on 4 vCPUs (Intel Xeon).", "Together these used 10 vCPU-minutes."]}}